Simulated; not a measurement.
{"formula": "MnTa2Te4", "space_group": "C2/m", "property": "altermagnetism and spin splitting", "method": {"name": "r²SCAN", "program": "dft", "known_error": "Its classing of a given order agreed with a second analysis for all 137 antiferromagnets in our tests, so it is as sure as the calculated order and structure."}, "notes": ["The values leave out spin–orbit coupling.", "The remaining notes are on the crystal's structure and ground state.", "r²SCAN can give a metal moments that are too large, or that the real one lacks, and can choose the wrong order."], "structure": {"cell": {"a": 15.275, "b": 3.752, "c": 6.735, "beta": 115.69}, "sites": [["Mn", "2a", 0, 0, 0], ["Ta", "4i", 0.2541, 0, 0.3281], ["Te", "4i", 0.1031, 0, 0.4528], ["Te", "4i", 0.3552, 0, 0.02]], "relaxed_in": "r²SCAN", "starting_structure": "a calculated one from the Alexandria database"}, "values": {"is_altermagnet": false, "largest_spin_moment_within_a_sphere_μB": 4.27}, "ground_state": {"method": "r²SCAN", "program": "dft", "energy_above_hull_meV_per_atom": 52, "magnetic_order": "antiferromagnetic"}, "notes_on_the_results": {"notes": ["In the calculated order, spins are parallel out to 3.75 Å, and opposed in all of the Mn–Mn pairs at 6.74 Å and in none at 7.50 Å. The real crystal's pattern can be another.", "It isn't an altermagnet, since a translation takes one spin's atoms to the other's, which makes the two spins' bands the same at every k-point. None of the orders that were searched is one."]}}